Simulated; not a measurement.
{"defect": "N in place of O", "place": "1.2 Å from the electrode's outer plane at interface 1", "stack": "amorphous Al₂O₃ between W(110) electrodes with 6.2 more O per nm²", "series": ["N in place of O, in a stack of amorphous Al₂O₃ between W(110) electrodes with 6.2 more O per nm², by its depth", "Impurities in place of O at interface 1, in a stack of amorphous Al₂O₃ between W(110) electrodes with 6.2 more O per nm², by the element", "N in place of O at the interface, for amorphous Al₂O₃ between electrodes, by the electrode"], "model": "The clean cell has 259 atoms and an area of 114 Å², with sides of 10.4 and 11.0 Å. It repeats the electrode and the oxide with no vacuum, so it's a shorted capacitor with two interfaces, whose outer planes of metal are 19.1 Å apart. The electrode is 5 atomic planes of bcc W(110). It has r²SCAN's lattice. The oxide has 7 O atoms beyond its formula for each interface. So thin a glass lies partly in layers along the electrodes. The learned potential PET-MAD melted the oxide and cooled it over 19 ps to its bulk's density, with springs that kept the electrode whole and the layers from mixing. r²SCAN took the lowest of 3 such stacks, tried 14 local disturbances on it (none of the last round lowered it by over 0.06 eV), and relaxed its atoms and period. It is one model, and a real interface has many structures. A barrier comes from a straight line through the oxide's inner potentials, extended towards the metal, though in a glass they can bend. ", "method": "Plane-wave PAW DFT, with waves that fade out about a cutoff of 510 eV and end at 561, a shifted 2×2×1 k-mesh and 0.2 eV of Gaussian smearing, extrapolated to none. The meta-GGA r²SCAN relaxed all the atoms. The screened hybrid HSE06, the meta-GGA LAK and the GGA PBEsol are single points on its structures. Each functional's last run had a search for lower electronic states, and a free spin unless a note says otherwise. A hybrid gives the oxide the widest gap of these, and is the least suited to the metal. The learned potential PET-MAD relaxed 15 starts at this site. r²SCAN relaxed 3 of the resulting forms. Before r²SCAN's lowest form was chosen, another learned potential relaxed 64 distortions of the best so far, and r²SCAN relaxed 1 of the new forms that it gave. The lattice is the clean stack's. Every formation energy includes r²SCAN's step to a 4×4×1 mesh, which is −0.00 eV. The oxide's band edges are its bulk's in the same functional, lined up by the potential at its inner atoms. A glass's lie in the tails of its bands. The cell is neutral, so any charge on the defect comes from the electrodes, whose Fermi level sets it. Every value is for this cell's 8.8 × 10¹³ defects per cm², with no correction to a lone defect. Inside the oxide that density favours smaller charges, lowers a positive defect's levels and raises a negative one's. No value has vibrations or temperature.", "known_errors": "Against 10 measured barriers for electrons, in stacks with stoichiometric interfaces, HSE06 was 1.34 eV off on average (42% of their size), mostly too low. That failed our check, as it did no better between like cases than predicting no change. Against 8 measured barriers for electrons, in stacks with oxidised interfaces, HSE06 was 0.80 eV off on average (25% of their size), mostly too low. That failed our check, as it did no better between like cases than predicting no change. A defect's shift of the barrier had the measured sign in 9 of 9 cases in HSE06, as a median over sites, though 7 of those medians were under 0.1 eV. No formation energy or size of a shift was checked. Where this model's barriers differ from a real gate's, a defect inside the oxide can take another charge there, and its energy differs by about its charge times that. In r²SCAN, doubling the cell's area (at one k-point) lowered the formation energies of charged defects inside the oxide by 0.07 to 0.21 eV in HfO₂ (four cases, averaging 3.5% of their mean size) and by 0.4 to 0.5 eV in SiO₂ (three, 23%). It moved two in amorphous Al₂O₃ by −0.1 and +0.7 eV, the second of which had rebuilt the small cell's glass, and two at an interface by up to 0.06 eV. A harder search, from other random starts, agreed within 0.02 eV in 22 of 23 sampled cases, and lowered one O vacancy in a glass by 1.4 eV (23%). Both used only PET-MAD. Further starts from another learned potential lowered 5 of 50 cases by over 0.1 eV, by a median of 0.4 eV (19%) and up to 4.8, and the method says whether this case had those. No search annealed, so a lower form can still be missed, above all in a glass.", "notes": ["In HSE06 and LAK the program warned that some Bader basins are unstable, as they can be in a metal, so those atoms' charges are less sure."], "conventions": "A formation energy exchanges atoms with N₂ molecules and O₂ molecules. Edges and peaks count from the Fermi level, and the near atoms' places from the defect, with z rising through the oxide from interface 1 to 2. The barrier runs from the Fermi level to the oxide's conduction edge. The bands' shift fades towards a far electrode because the two are shorted. The barrier's shift follows that of the bands back to the nearer interface, and a positive one raises the electrode's effective work function. A peak is one in the density of Kohn–Sham states on the oxide's atoms near the defect, between −5 and +2.8 eV, and isn't a charge transition level. An orbital of both spins that lay wholly on those atoms would count as two states.", "the_site_in_the_clean_stack_in_r²SCAN": [{"atom": "O244", "bonds_angstrom": ["Al 1.79", "W 2.12", "W 2.12", "W 2.22"], "bader_charge": -1.43}], "formation_energy_eV": {"HSE06": 1.96, "LAK": 2.15, "r²SCAN": 2.06, "PBEsol": 1.86}, "electron_barrier_of_the_clean_interface_eV": {"HSE06": 1.41, "LAK": 1.11, "r²SCAN": 1.11, "PBEsol": 0.68}, "shift_of_that_barrier_eV": {"HSE06": 0.11, "LAK": 0.1, "r²SCAN": 0.1, "PBEsol": 0.1}, "agreement_of_the_functionals": {"formation_energy": "the same sign in all, with a spread of 0.29 eV, or 14% of its mean size", "shift_of_the_barrier": "the same sign in all, with a spread of 0.01 eV, or 10% of its mean size"}, "relaxed_structure": {"r²SCAN": {"bonds_angstrom": {"N260": {"Al141": 1.84, "W72": 2.04, "W79": 2.06, "W75": 2.13}}, "largest_move_of_a_host_atom_angstrom": {"within 5 Å": 0.06, "beyond": 0.03}, "near_atoms_angstrom": {"N260": [0.0, 0.0, 0.0], "Al141": [-0.52, 0.12, 1.76], "W72": [-1.48, -0.4, -1.35], "W79": [1.04, -1.17, -1.33], "W75": [0.86, 1.63, -1.08], "O246": [2.16, 1.32, 0.48], "O121": [-1.04, -1.48, 2.12], "O251": [-0.25, 2.83, 0.31], "Al91": [2.3, 0.09, 1.79], "O191": [0.8, 0.82, 2.73], "O99": [-1.65, 1.41, 2.08], "W68": [-1.81, 2.44, -1.22], "O210": [1.83, -1.55, 2.36], "W55": [-0.34, 0.6, -3.45], "W76": [-1.31, -3.05, -1.23], "W74": [3.48, 0.81, -1.0], "Al196": [-0.5, 2.96, 2.19]}}}, "other_minima_without_the_electronic_search": {"r²SCAN": [{"eV_higher": 0.32, "bonded_to": "three W and one Al"}]}, "electrons": {"HSE06": {"oxide_edges_nearest_the_defect_in_the_clean_stack_eV": {"valence": -4.03, "conduction": 1.41}, "those_edges_as_the_layer_of_defects_shifts_them_eV": {"valence": -3.96, "conduction": 1.48}, "peaks_that_it_adds_in_that_gap": "none found", "bader_electrons_gained_by_the_electrode": -0.29, "bader_charges": {"N260": -1.76, "Al141": 2.55, "W72": 0.43, "W79": 0.39, "W75": 0.96}, "their_changes_from_the_clean_stack": {"Al141": -0.02, "W72": 0.12, "W79": 0.12, "W75": 0.11}, "spin_on_the_near_atoms_muB": 0.0, "shift_of_the_oxide's_bands_eV_by_distance_from_that_interface": {"4 Å": 0.08, "7 Å": 0.08, "10 Å": 0.06, "13 Å": 0.05, "15 Å": 0.02}}, "LAK": {"oxide_edges_nearest_the_defect_in_the_clean_stack_eV": {"valence": -3.38, "conduction": 1.11}, "those_edges_as_the_layer_of_defects_shifts_them_eV": {"valence": -3.31, "conduction": 1.17}, "peaks_that_it_adds_in_that_gap": "none found", "bader_electrons_gained_by_the_electrode": -0.32, "bader_charges": {"N260": -1.81, "Al141": 2.57, "W72": 0.44, "W79": 0.41, "W75": 0.98}, "their_changes_from_the_clean_stack": {"Al141": -0.01, "W72": 0.14, "W79": 0.14, "W75": 0.12}, "spin_on_the_near_atoms_muB": 0.0, "shift_of_the_oxide's_bands_eV_by_distance_from_that_interface": {"4 Å": 0.07, "7 Å": 0.07, "10 Å": 0.06, "13 Å": 0.04, "15 Å": 0.02}}, "r²SCAN": {"oxide_edges_nearest_the_defect_in_the_clean_stack_eV": {"valence": -3.26, "conduction": 1.11}, "those_edges_as_the_layer_of_defects_shifts_them_eV": {"valence": -3.19, "conduction": 1.18}, "peaks_that_it_adds_in_that_gap": "none found", "bader_electrons_gained_by_the_electrode": -0.28, "bader_charges": {"N260": -1.75, "Al141": 2.56, "W72": 0.41, "W79": 0.38, "W75": 0.94}, "their_changes_from_the_clean_stack": {"Al141": -0.02, "W72": 0.12, "W79": 0.12, "W75": 0.1}, "spin_on_the_near_atoms_muB": 0.0, "shift_of_the_oxide's_bands_eV_by_distance_from_that_interface": {"4 Å": 0.07, "7 Å": 0.07, "10 Å": 0.06, "13 Å": 0.04, "15 Å": 0.02}}, "PBEsol": {"oxide_edges_nearest_the_defect_in_the_clean_stack_eV": {"valence": -2.94, "conduction": 0.68}, "those_edges_as_the_layer_of_defects_shifts_them_eV": {"valence": -2.87, "conduction": 0.74}, "peaks_that_it_adds_in_that_gap": "none found", "bader_electrons_gained_by_the_electrode": -0.26, "bader_charges": {"N260": -1.67, "Al141": 2.5, "W72": 0.38, "W79": 0.35, "W75": 0.9}, "their_changes_from_the_clean_stack": {"Al141": -0.02, "W72": 0.11, "W79": 0.1, "W75": 0.09}, "spin_on_the_near_atoms_muB": 0.0, "shift_of_the_oxide's_bands_eV_by_distance_from_that_interface": {"4 Å": 0.07, "7 Å": 0.07, "10 Å": 0.05, "13 Å": 0.04, "15 Å": 0.02}}}, "run_times": ["search of the defect's forms with the learned potential PET-MAD (259 atoms): 230 s on 16 vCPUs (Intel Xeon).", "relaxation with r²SCAN, 5 runs (259 atoms): 66 to 495 s each on 16 vCPUs (AMD EPYC, Intel Xeon).", "single point with r²SCAN, 4 runs (259 atoms): 133 to 874 s each on 32 vCPUs (AMD EPYC, Intel Xeon).", "relaxations with a learned potential, and not DFT (259 atoms): 10 s on one shared H100.", "single point with HSE06, 2 runs (259 atoms): 115 to 148 s each on one H200.", "single point with LAK, 2 runs (259 atoms): 511 to 1,142 s each on 32 vCPUs (AMD EPYC).", "single point with PBEsol, 2 runs (259 atoms): 203 to 346 s each on 32 vCPUs (AMD EPYC, Intel Xeon)."]}